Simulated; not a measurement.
{"formula": "CoAs", "space_group": "Pnma", "property": "core-level shift in X-ray photoemission", "of": {"line": "Co 2p", "reference": "CoTe₂, in space group 164"}, "method": {"name": "r²SCAN without spin–orbit coupling, with a core electron lifted to the Fermi level on one atom in a supercell of 32 atoms, and the valence electrons relaxed (ΔSCF). Our own script subtracts the reference crystal's result", "program": "VASP 6.6.1", "known_error": "Our only tests on magnets were ten lines of Fe, Co, Ni, NiO, Co₃Sn₂S₂, CuBi₂O₄ and VN (to which r²SCAN gives moments), of which divalent Cu's lay 1.5 eV below the measured one, and the others from 0.7 below to 0.4 above, while in ionic oxides without moments most lines were about 1 eV too high."}, "notes": ["A positive shift is a higher binding energy than the reference's. The initial-state part is from the level's depth in the ground state, and the screening part is positive where the hole is screened less well than in the reference. Satellites, vibrations and surfaces are left out.", "The level's depth is from the crystal's own cell, and the screening part from two runs of the supercell with the same settings, with the hole and without. There the hole's atom is a species of its own, and the others may have softer PAW files.", "The reference was calculated at its structure as relaxed in r²SCAN+rVV10.", "The remaining notes are on the crystal's structure and ground state.", "r²SCAN puts the magnetic metals Cr, Fe and Co too low in energy beside many of their compounds, so one that has been made can seem unstable, most of all where that element is among its competing phases.", "r²SCAN can give a metal moments that are too large, or that the real one lacks, and can choose the wrong order."], "caution": "Some of these results are doubtful; see the notes after them.", "values": {"binding_energy_from_the_fermi_level_eV": 778.3, "binding_energy_shift_eV": 0.24, "initial_state_part_eV": 0.42, "screening_part_eV": -0.18, "counted_from": "the Fermi level", "reference_counted_from": "the Fermi level"}, "structure": {"cell": {"a": 5.218, "b": 3.455, "c": 5.86}, "sites": [["Co", "4c", -0.0013, 0.25, 0.2054], ["As", "4c", 0.2034, 0.25, 0.5855]], "relaxed_in": "r²SCAN", "starting_structure": "a measured one from the Crystallography Open Database"}, "ground_state": {"method": "r²SCAN", "program": "our DFT code", "energy_above_hull_meV_per_atom": 17, "magnetic_order": "ferromagnetic"}, "notes_on_the_results": {"notes": ["The spins were started in the crystal's ferromagnetic order. The reference, CoTe₂, is calculated with no moments allowed, so any shift includes what the moments themselves do. The calculated moment on Co, if it is real, would split the line into a multiplet. That is left out, since the level is averaged over both spins, so a spectrum's tallest peak may lie elsewhere. The hole changes its atom's valence moment from 0.4 to 0.1 μB. A real line then has satellites, and this is the energy of its best screened part."]}, "run_times": {"this_property": ["VASP, r²SCAN ground state with its core levels, 2 runs: 1.9 min (3 atoms, 3,600 k-points) and 5.5 min (8 atoms, 840 k-points, spin-polarised) on 16 vCPUs.", "VASP, r²SCAN ΔSCF core-level binding energy from a ground state and a core-hole run, 2 runs: 18 min (54 atoms, 25 k-points) and 22 min (32 atoms, 4×4×4 k-mesh, spin-polarised) on 16 vCPUs.", "Together these used 13 vCPU-hours.", "Its runs, timed or not, include those on its reference."]}}